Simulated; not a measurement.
{"formula": "ZrFe", "space_group": "Pm-3m", "property": "altermagnetism and spin splitting", "method": {"name": "r²SCAN", "program": "dft", "known_error": "Its classing of a given order agreed with a second analysis for all 137 antiferromagnets in our tests, so it is as sure as the calculated order and structure."}, "notes": ["The remaining notes are on the crystal's structure and ground state.", "r²SCAN puts the magnetic metals Cr, Fe and Co too low in energy beside many of their compounds, so one that has been made can seem unstable, most of all where that element is among its competing phases.", "r²SCAN can give a metal moments that are too large, or that the real one lacks, and can choose the wrong order."], "caution": "The crystal's structure or ground state is in some doubt; see the notes after the results.", "structure": {"cell": {"a": 3.185}, "sites": [["Zr", "1a", 0, 0, 0], ["Fe", "1b", 0.5, 0.5, 0.5]], "relaxed_in": "r²SCAN", "starting_structure": "a calculated one from the Open Quantum Materials Database"}, "values": {"is_altermagnet": false, "largest_spin_moment_within_a_sphere_μB": 1.48}, "ground_state": {"method": "r²SCAN", "program": "dft", "energy_above_hull_meV_per_atom": 119, "magnetic_order": "antiferromagnetic"}, "notes_on_the_results": {"notes": ["In the calculated order, spins are opposed in 1/3 of the Fe–Fe pairs at 3.19 Å and in 2/3 at 4.50 Å. The real crystal's pattern can be another.", "It isn't an altermagnet, since a translation takes one spin's atoms to the other's, which makes the two spins' bands the same at every k-point. None of the orders that were searched is one.", "The remaining notes are on the crystal's structure and ground state.", "In its magnetic order, a distortion strains the crystal by up to 1.0%, which is averaged out in the structure that is given."]}}